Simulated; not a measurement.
{"formula": "CsPCl4", "space_group": "C2/m", "property": "one free layer's structure and bands, and the energy to peel it off the crystal", "method": {"name": "r²SCAN+rVV10, with HSE06 for the gap that is marked so", "program": "dft", "known_error": "In our tests its exfoliation energies lay within the wide scatter of measurements for three crystals and 35% under the one measurement for a fourth, the gaps of 11 monolayers were on average a fifth narrower than tunnelling spectra give on a substrate (which itself narrows them), and the ionisation energies of three dichalcogenides were within 0.15 eV of the usual values on a substrate, so that with the narrow gaps their affinities came out 0.4 to 0.6 eV too large, while wide-gap BN's ionisation energy was 1.5 eV too small. Those tests were all without HSE06."}, "notes": ["Here k is in the reciprocal vectors of the layer's cell.", "The layer's values leave out spin–orbit coupling.", "The shortest contact between the crystal's layers is Cl–Cl.", "The layer was relaxed with about 14 Å of vacuum between its images, keeping its symmetry, and wasn't tested for distortions or unstable vibrations. Its cell is converged to about 0.3% by its stress, with any steps made between relaxations in fixed cells.", "The space group and the ground state are the bulk crystal's, as are the sizes of the errors in the later notes, though their warnings about the method hold for the layer too.", "The remaining notes are on the crystal's structure and ground state.", "The gap of a halide in r²SCAN+rVV10 is typically 25 to 35% too narrow, by our tests."], "caution": "Some of these results are doubtful; see the notes after them.", "structure": {"free_layer": {"layer_group_in_its_standard_setting": "c2/m11", "cell": {"a": 6.23, "b": 6.23, "gamma": 101.68}, "columns": ["element", "x", "y", "height_Å"], "atoms": [["Cs", 0.2243, 0.7757, -1.409], ["Cs", 0.7757, 0.2243, 1.409], ["P", 0.5671, 0.4329, -2.588], ["P", 0.4329, 0.5671, 2.588], ["Cl", 0.3647, 0.2296, -3.949], ["Cl", 0.7704, 0.6353, -3.949], ["Cl", 0.774, 0.226, -2.084], ["Cl", 0.2676, 0.2676, 0.0], ["Cl", 0.7324, 0.7324, 0.0], ["Cl", 0.226, 0.774, 2.084], ["Cl", 0.2296, 0.3647, 3.949], ["Cl", 0.6353, 0.7704, 3.949]], "relaxed_in": "r²SCAN+rVV10"}, "bulk_crystal": {"cell": {"a": 9.746, "b": 7.841, "c": 11.063, "beta": 109.75}, "sites": [["Cs", "4i", 0.1708, 0, 0.8637], ["P", "4i", 0.4702, 0, 0.7592], ["Cl", "4g", 0, 0.2659, 0], ["Cl", "4i", 0.307, 0, 0.2014], ["Cl", "8j", 0.0865, 0.2967, 0.3721]], "relaxed_in": "r²SCAN+rVV10", "starting_structure": "a calculated one from the Alexandria database"}}, "values": {"exfoliation_energy_meV_per_Å2": 6.0, "exfoliation_energy_meV_per_atom": 19, "exfoliation_energy_from_a_better_stacking_meV_per_Å2": 8.8, "layer_band_gap_eV": 3.82, "layer_gap_is_direct": null, "layer_least_direct_gap_eV": 3.85, "layer_least_direct_gap_at": "a point near k = (0.14, −0.14)", "layer_band_gap_hse06_eV": 4.69, "layer_ionisation_energy_eV": 6.37, "layer_electron_affinity_eV": 2.55, "layer_magnetic_order": "none", "layer_thickness_between_outermost_nuclei_Å": 7.9, "layer_strain_when_freed_percent": {"least": -0.9, "greatest": 0.3}, "layer_spacing_in_the_crystal_Å": 10.41, "shortest_contact_between_layers_Å": 3.55}, "ground_state": {"method": "r²SCAN+rVV10", "program": "dft", "energy_above_hull_meV_per_atom": 65, "magnetic_order": "none"}, "notes_on_the_results": {"notes": ["By an estimate from runs of rigid layers, the crystal would gain 2.8 meV/Å² by sliding its layers to another stacking.", "The layer's gap comes out indirect, with its valence top at Γ and its conduction bottom at a point near k = (0.19, −0.19), but by under 0.1 eV, too little for the method to settle.", "In HSE06, by the DFT code, at the same positions and without spin–orbit coupling, the layer's gap is 4.69 eV, direct or nearly so. The crystal's gap in HSE06 is 4.46 eV.", "The remaining notes are on the crystal's structure and ground state.", "The crystal's relaxation moved far from the starting structure."]}, "run_times": {"this_property": ["r²SCAN+rVV10 single point, 10 runs (12 atoms): from 17 s (48 k-points) to 24 s (16 k-points, cell with vacuum) on 4 vCPUs (Intel Xeon), summing to 3.3 min.", "r²SCAN+rVV10 single point, 36 runs (12 atoms, 48 k-points): 4 to 10 s each on 16 vCPUs, summing to 3.6 min.", "r²SCAN+rVV10 relaxation in a fixed cell, 4 runs (12 atoms, 16 k-points, cell with vacuum): from 7 s to 12 s (both of those: 6 steps) on 16 vCPUs (AMD EPYC), summing to 36 s.", "r²SCAN+rVV10 single point with band energies, 2 runs (12 atoms, 16 k-points, cell with vacuum): 8 s (bands at 24 k-points) and 12 s (bands at 42 k-points) on 16 vCPUs (AMD EPYC).", "HSE06 single point with band energies (12 atoms, 9 k-points, bands at 2 k-points, cell with vacuum): 19 s on 32 vCPUs (Intel Xeon).", "HSE06 single point with band energies (12 atoms, 16 k-points, bands at 2 k-points): 10 s on 16 vCPUs (AMD EPYC).", "Together these used 98 vCPU-minutes."]}}